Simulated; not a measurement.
{"formula": "ScCoGa2", "space_group": "Cmcm", "property": "magnetic ground state among collinear orders", "method": {"name": "r²SCAN", "program": "dft", "known_error": "On metals of V to Ni other than oxides and halides in our tests, it told rightly whether a magnet has a net moment or is an antiferromagnet in 82 of 96, made strong magnets' net moments 14% too large on average, and gave moments to 13 of 22 that have no magnetic order. Its competing phases and elements may have used any of our builds. Put on one zero, their energies agreed within 0.13 meV per atom in nine of ten, but about one magnetic run in fifty ended in another state."}, "notes": ["r²SCAN puts the magnetic metals Cr, Fe and Co too low in energy beside many of their compounds, so one that has been made can seem unstable, most of all where that element is among its competing phases."], "structure": {"cell": {"a": 3.986, "b": 9.435, "c": 6.49}, "sites": [["Sc", "4c", 0, 0.0714, 0.25], ["Co", "4c", 0, 0.7934, 0.25], ["Ga", "8f", 0, 0.3579, 0.0516]], "relaxed_in": "r²SCAN", "starting_structure": "a calculated one from the Open Quantum Materials Database"}, "values": {"magnetic_order": "none", "kind_of_order_is_decided_in_this_method": true, "net_moment_μB_per_formula_unit": 0.0}, "ground_state": {"method": "r²SCAN", "program": "dft", "energy_above_hull_meV_per_atom": 25}, "notes_on_the_results": {"notes": ["No lower state came from starting with parallel or opposed spins."]}}